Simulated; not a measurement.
{"formula": "Ba2NiPt4Sb3", "space_group": "P-4m2", "property": "altermagnetism and spin splitting", "method": {"name": "r²SCAN", "program": "dft", "known_error": "Its classing of a given order agreed with a second analysis for all 137 antiferromagnets in our tests, so it is as sure as the calculated order and structure."}, "notes": ["In the calculated order, spins are opposed in half of the Ni–Ni pairs at 4.70 Å and in all at 6.65 Å. The real crystal's pattern can be another.", "The values leave out spin–orbit coupling.", "The remaining notes are on the crystal's structure and ground state.", "r²SCAN can give a metal moments that are too large, or that the real one lacks, and can choose the wrong order."], "caution": "The crystal's structure or ground state is in some doubt; see the notes after the results.", "values": {"is_altermagnet": false, "largest_spin_moment_within_a_sphere_μB": 1.01}, "structure": {"cell": {"a": 4.7, "c": 10.459}, "sites": [["Ba", "2g", 0, 0.5, 0.2445], ["Ni", "1a", 0, 0, 0], ["Pt", "1c", 0.5, 0.5, 0.5], ["Pt", "1d", 0, 0, 0.5], ["Pt", "2g", 0, 0.5, 0.8863], ["Sb", "1b", 0.5, 0.5, 0], ["Sb", "2g", 0, 0.5, 0.6274]], "relaxed_in": "r²SCAN", "starting_structure": "a calculated one from the Alexandria database"}, "ground_state": {"method": "r²SCAN", "program": "dft", "energy_above_hull_meV_per_atom": 60, "magnetic_order": "antiferromagnetic"}, "notes_on_the_results": {"notes": ["It isn't an altermagnet, since a translation takes one spin's atoms to the other's, which makes the two spins' bands the same at every k-point. None of the orders that were searched is one.", "The remaining notes are on the crystal's structure and ground state.", "In its magnetic order, a distortion shifts atoms by up to 0.04 Å, which is averaged out in the structure that is given."]}}